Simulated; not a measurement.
{"fragment": "Al(Me-amd)(C2H5)2", "formula": "AlC8H19N2", "abbreviations": {"Me-amd": "N,N'-dimethylacetamidinate, C4H9N2"}, "face": "CoAl(110)", "about": "Part of a network of reactions for the thermal atomic layer deposition of CoAl on itself. The slab was cut from the crystal at rev-vdW-DF2's lattice (a = 2.839 Å), and is 6.2 Å thick, with its lowest 50% of atoms held and Al and Co outermost. It's the face that NiAl and RhAl have lowest in rev-vdW-DF2, and its surface energy is 5% above that of CoAl's own lowest, (210), at the middle of the film's range of chemical potentials. In rev-vdW-DF2's tests of this slab with Cl, CO and an adatom, a finer k-mesh than the energies' moved an energy of adsorption by up to 0.02 eV (0.8%), a wider cell (where the site was the same) by 0.006 eV (0.3%), and more held layers by 0.04 eV (1.9%), where the percentages are of those energies' mean size. The clean slab has no moment in rev-vdW-DF2, but r²SCAN+rVV10 has a magnetic state that is 41 meV an atom lower, which isn't used.", "method": "Plane-wave PAW DFT. rev-vdW-DF2 made the structures and vibrations, from starts that learned potentials proposed, and r²SCAN+rVV10, optB88-vdW and RPBE are single points on those structures. optB88-vdW is close kin to rev-vdW-DF2, so their agreement shows little, and RPBE has no dispersion, so it binds large fragments too weakly. A star marks what is adsorbed. Each fragment is alone in its cell on a clean face, where a film that grows is crowded and rough. Energies are electronic, with no zero-point energy unless they say so. The slab is Al56Co56, with its lowest 56 atoms held, in a cell of 1.60 nm² by 25 Å, with a dipole correction. Its k-mesh is 2×2 shifted for structures and 2×2 shifted for energies, which are extrapolated from a Gaussian smearing of 0.2 eV. Each energy had a search for lower electronic states. rev-vdW-DF2's also tested for a magnet, and the other methods have spin only where it found one. Free molecules and solids were relaxed in rev-vdW-DF2 too, in cells and meshes of their own, and each method has one cutoff for them and the slab. Atoms count as bonded within 1.22 times the sum of their covalent radii plus 0.1 Å, and hollows of different stacking aren't told apart. Wavenumbers are with the slab held still, so by the reduced mass the stretch of a bond to one of its atoms is too low, by up to about half where that atom is much the lighter.", "search": "The learned potential PET-MAD relaxed 112 starts, which were made by docking it at random sites. It then tried 96 changes to the lowest. Another learned potential relaxed 144 more starts. DFT relaxed 4 of the proposed structures.", "known_errors": ["Against 9 binding energies of H, O and small molecules on Ru, Rh and Ir, derived from measurements, the mean absolute error was 0.33 eV (29% of the mean size) in rev-vdW-DF2, 0.49 (43%) in r²SCAN+rVV10, 0.33 (29%) in optB88-vdW and 0.29 (25%) in RPBE. In rev-vdW-DF2, all of them were too strong. RPBE's error is mostly that of NH₃ and two alkanes, which it binds too weakly or not at all. In rev-vdW-DF2, 7 differences between them of over 0.2 eV (0.61 on average) were 25% off, and 100% had the right sign. So rev-vdW-DF2 missed our pass mark (0.2 eV and 25%, with differences under 50% off and 85% right in sign). Trends between faces are barely tested. No measured case had a halogen, a precursor or a large ligand, or was on Mo or a compound.", "In all 26 whole reactions that were checked against tabulated enthalpies (of metal halides, carbonyls and RuO₄), all four methods put the way from the gaseous precursor to the film too far uphill, by a mean 1.6 to 1.9 eV a molecule (47% to 57% of the mean size). Their spread doesn't show this error, and how it's shared among the steps is unknown.", "A random 75 early fragments were searched again, about three times as hard and from another seed. In rev-vdW-DF2 that found a state over 0.1 eV lower (3% of a mean formation energy) in 6 of them, by at most 0.8 eV. The larger ones among them had had about 50 to 65 starts on PET-MAD, where later ones have 112."], "first_starts_that_became_something_else_on_PET-MAD": {"Al(Me-amd)(C2H5)* + C2H5*": 20, "Al(C2H5)2* + Me-amd*": 2}, "adsorption_energy_eV": {"reaction": "Al(Me-amd)(C2H5)2(g) → Al(Me-amd)(C2H5)2*", "rev-vdW-DF2": -1.93, "r²SCAN+rVV10": -2.2, "optB88-vdW": -1.93, "RPBE": 0.35, "range": "2.55 eV, 159% of their mean size (0.27 eV without RPBE)", "signs": "differ, but only by RPBE's"}, "formation_energy_eV": {"reaction": "Al(solid) + 8 CH4(g) + 2 NH3(g) → Al(Me-amd)(C2H5)2* + 9.5 H2(g)", "rev-vdW-DF2": 4.21, "r²SCAN+rVV10": 4.82, "optB88-vdW": 3.88, "RPBE": 7.91, "range": "4.03 eV, 77% of their mean size (0.94 eV without RPBE)", "signs": "agree"}, "desorption": {"about": "Whole, by detailed balance with an ideal gas, assuming that every collision sticks with no barrier, on 15 sites a nm². It may react sooner. The adsorbate's atoms vibrate harmonically on a rigid slab, with imaginary modes and those under 50 cm⁻¹ raised to that, which understates the entropy of what is loosely bound.", "°C": [200, 300, 400], "rev-vdW-DF2_zero_point_change_on_adsorbing_eV": -0.0, "free_energy_of_adsorption_at_10_Pa_eV": {"rev-vdW-DF2": [-0.27, 0.08, 0.42], "r²SCAN+rVV10": [-0.54, -0.2, 0.15], "optB88-vdW": [-0.28, 0.07, 0.41]}, "log10_rate_constant_per_s": {"rev-vdW-DF2": [0.9, 4.4, 6.9], "r²SCAN+rVV10": [-2.0, 2.0, 4.8], "optB88-vdW": [0.8, 4.3, 6.8], "range": [2.9, 2.4, 2.1]}, "unbound_at_this_structure_or_too_weakly_bound_for_a_rate_in": ["RPBE"]}, "in_rev-vdW-DF2": {"bonded": "Al to 1 Al and 1 Co; N to 1 Al; N to 1 Co", "bonds_to_the_slab_Å": {"Al1–Co(s)": [2.4], "Al1–Al(s)": [3.01], "N20–Al(s)": [2.05], "N26–Co(s)": [2.01]}, "own_bonds_Å": {"Al1–C2": 2.02, "C2–C5": 1.54, "Al1–C9": 2.02, "C9–C12": 1.53, "Al1–N20": 2.18, "C16–N20": 1.48, "N20–C21": 1.37, "C21–C22": 1.51, "C21–N26": 1.33, "N26–C27": 1.47}, "bader_charge_e": -0.21, "bader_charges_e": {"Al1": 2.12, "C2": -0.62, "C5": 0.02, "C9": -0.61, "C12": 0.01, "C16": 0.29, "N20": -1.43, "C21": 0.95, "C22": 0.01, "N26": -1.15, "C27": 0.31}, "work_function_eV": {"clean": 5.01, "with_it": 4.17}, "d_band_centre_of_the_bonded_atoms_when_clean_eV": -0.72, "largest_move_of_a_slab_atom_Å": 0.2, "wavenumbers_cm-1": "50 58 71 76 93 98 107 127 132 141 152 158 180 186 197 209 223 234 244 261 279 288 324 353 380 467 509 528 543 564 581 606 630 788 862 892 916 929 939 976 986 999 1014 1048 1078 1093 1110 1124 1128 1147 1201 1210 1311 1324 1328 1351 1357 1362 1385 1390 1393 1403 1411 1419 1422 1435 1436 1436 1449 1459 1495 2599 2681 2872 2883 2886 2900 2915 2922 2926 2928 2940 2947 2964 2974 2984 2999 3007 3024 3071", "poses_and_their_eV_above_it_on_the_structures_mesh": [["Al to 1 Al and 1 Co; N to 1 Al; N to 1 Co", 0.0], ["Al to 2 Al and 1 Co; N to 1 Al; N to 1 Co", 0.04], ["Al to 2 Al and 1 Co; N to 1 Co; N to 1 Al", 0.05]], "structure_Å": "Al1 0.00 0.00 2.19; C2 0.13 -1.68 3.30; H3 -0.42 -2.53 2.84; H4 -0.40 -1.47 4.26; C5 1.57 -2.11 3.62; H6 1.61 -3.02 4.25; H7 2.14 -2.34 2.71; H8 2.12 -1.32 4.16; C9 0.82 1.54 3.20; H10 0.60 1.39 4.27; H11 0.37 2.52 2.93; C12 2.33 1.62 3.00; H13 2.86 0.73 3.37; H14 2.59 1.69 1.90; H15 2.80 2.51 3.45; C16 -2.38 1.76 2.92; H17 -1.97 2.58 2.30; H18 -3.46 1.94 3.03; H19 -1.88 1.80 3.90; N20 -2.12 0.49 2.20; C21 -2.74 -0.64 2.69; C22 -3.19 -0.67 4.12; H23 -2.92 -1.61 4.61; H24 -4.29 -0.56 4.18; H25 -2.75 0.15 4.69; N26 -2.90 -1.67 1.87; C27 -3.52 -2.87 2.46; H28 -2.75 -3.58 2.80; H29 -4.20 -2.64 3.29; H30 -4.15 -3.40 1.71; Al(s) -2.12 0.67 0.16; Co(s) 0.22 -0.12 -0.20; Co(s) -2.24 -1.85 -0.02"}, "run_times": ["a search for a fragment's poses with the learned potential PET-MAD (142 atoms): 2,602 s on 16 vCPUs (Intel Xeon).", "relaxations with a learned potential, and not DFT (142 atoms): 22 s on one shared H100.", "rev-vdW-DF2 relaxation of a slab, 5 runs (112 to 142 atoms): 90 to 520 s each on 16 vCPUs (AMD EPYC, Intel Xeon).", "rev-vdW-DF2 single point on a slab, with a search for lower electronic states, 4 runs (112 to 142 atoms): 39 to 1,993 s each on 16 vCPUs (AMD EPYC, Intel Xeon).", "r²SCAN+rVV10 single point on a slab, with a search for lower electronic states, 2 runs (112 to 142 atoms): 163 to 229 s each on 16 vCPUs (AMD EPYC).", "optB88-vdW single point on a slab, with a search for lower electronic states, 2 runs (112 to 142 atoms): 46 to 59 s each on 16 vCPUs (AMD EPYC).", "RPBE single point on a slab, with a search for lower electronic states, 2 runs (112 to 142 atoms): 34 to 37 s each on 16 vCPUs (AMD EPYC).", "rev-vdW-DF2 force constants of an adsorbate by finite differences in the DFT code, 5 runs (142 atoms): 781 to 2,359 s each on 16 vCPUs (AMD EPYC, Intel Xeon)."]}